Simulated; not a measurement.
{"formula": "CaSc2Te4", "space_group": "P2/m", "property": "Seebeck coefficient against doping and temperature", "of": {"carriers": "electrons"}, "method": {"name": "Boltzmann equation at a constant relaxation time, on r²SCAN's bands with spin–orbit coupling and without rVV10", "program": "The DFT code and BoltzTraP2 26.3.1", "known_error": "In our tests on 18 doped crystals with gaps under 1 eV in r²SCAN, it missed 76 measured coefficients by 24 μV/K in the median, and nine in ten by under 100."}, "notes": ["BoltzTraP2 interpolated the bands from 301 k-points that symmetry leaves distinct, and misses further points near the edges by about 1 meV.", "The undoped values hang on the gap, and the coefficient above all on the assumption that electrons and holes have the same relaxation time.", "Each mass is that of one parabolic band with as many electrons and the same conductivity or Seebeck coefficient. Those are of the electrons alone, and count the undoped crystal's own among them.", "The values without an axis are for grains of all orientations side by side. In so low a symmetry the axes are the conductivity's principal ones, which are found anew at each doping and temperature.", "While one sign of carrier conducts, the coefficient depends on how the relaxation time changes with energy, and not on its length. The second set of values has scattering in proportion to the density of states, which in doped crystals missed measurements by more, nearly always falling short, and sometimes had the wrong sign.", "Doping only moves the Fermi level in the static crystal's bands, which is crude at 10²¹ per cm³. Phonon drag and polarons are left out, and whether the crystal can be so doped or so heated isn't calculated.", "The remaining notes are on the crystal's structure and ground state.", "The ground state's two gaps alone don't show whether spin–orbit coupling has inverted the bands.", "With spin–orbit coupling a gap in r²SCAN+rVV10 is usually too narrow, unless the bands are inverted, so it needn't be nearer the real one than the gap without."], "caution": "Some of these results are doubtful; see the notes after them.", "structure": {"cell": {"a": 7.175, "b": 4.211, "c": 7.577, "beta": 107.71}, "sites": [["Ca", "1a", 0, 0, 0], ["Sc", "1f", 0, 0.5, 0.5], ["Sc", "1g", 0.5, 0, 0.5], ["Te", "2m", 0.2457, 0, 0.7289], ["Te", "2n", 0.2647, 0.5, 0.2661]], "relaxed_in": "r²SCAN+rVV10", "starting_structure": "a calculated one, made by putting other elements into a structure from the Materials Project or the Crystallography Open Database and relaxing it with the learned potential PET-OMat"}, "values": {"net_doping_per_cm3": [1e+18, 1e+19, 1e+20, 1e+21], "seebeck_coefficient_microvolt_per_K": {"300 K": [-396, -268, -116, -40], "600 K": [-12, -237, -200, -77], "900 K": [-3, -72, -233, -106]}, "seebeck_coefficient_with_scattering_by_density_of_states_microvolt_per_K": {"300 K": [-200, -200, -54, -15], "600 K": [158, 10, -114, -29], "900 K": [115, 98, -88, -45]}, "seebeck_coefficient_by_axis_microvolt_per_K": {"best conducting": {"300 K": [-409, -268, -114, -38], "600 K": [-54, -257, -195, -74], "900 K": [-33, -101, -231, -103]}, "second": {"300 K": [-418, -263, -110, -34], "600 K": [50, -262, -187, -67], "900 K": [61, -33, -224, -98]}, "third": {"300 K": [-111, -311, -189, -58], "600 K": [-38, -73, -283, -101], "900 K": [-62, -74, -267, -128]}}, "conductivity_over_relaxation_time_1e18_per_ohm_m_s": {"300 K": [0.067, 0.6, 5.6, 43], "600 K": [0.56, 0.74, 5.2, 42], "900 K": [1.9, 1.9, 5.0, 39]}, "conductivity_over_relaxation_time_by_axis_1e18_per_ohm_m_s": {"best conducting": {"300 K": [0.1, 0.96, 8.9, 62], "600 K": [0.77, 1.1, 8.0, 60], "900 K": [2.6, 2.7, 7.5, 56]}, "second": {"300 K": [0.084, 0.78, 6.9, 43], "600 K": [0.63, 0.84, 6.1, 41], "900 K": [2.2, 2.1, 5.5, 38]}, "third": {"300 K": [0.011, 0.071, 0.93, 25], "600 K": [0.27, 0.26, 1.4, 24], "900 K": [0.98, 1.0, 2.0, 23]}}, "undoped_seebeck_coefficient_microvolt_per_K": {"300 K": 80, "600 K": 24, "900 K": 5}, "undoped_seebeck_coefficient_with_scattering_by_density_of_states_microvolt_per_K": {"300 K": 294, "600 K": 166, "900 K": 117}, "undoped_seebeck_coefficient_by_axis_microvolt_per_K": {"best conducting": {"300 K": 19, "600 K": -17, "900 K": -25}, "second": {"300 K": 177, "600 K": 100, "900 K": 70}, "third": {"300 K": 20, "600 K": -42, "900 K": -59}}, "undoped_conductivity_over_relaxation_time_1e18_per_ohm_m_s": {"300 K": 0.032, "600 K": 0.56, "900 K": 1.9}, "undoped_conductivity_over_relaxation_time_by_axis_1e18_per_ohm_m_s": {"best conducting": {"300 K": 0.044, "600 K": 0.77, "900 K": 2.6}, "second": {"300 K": 0.037, "600 K": 0.65, "900 K": 2.2}, "third": {"300 K": 0.015, "600 K": 0.27, "900 K": 0.97}}, "undoped_carriers_of_each_sign_per_cm3": {"300 K": 1.9e+17, "600 K": 4e+18, "900 K": 1.6e+19}, "fermi_level_above_the_conduction_band_bottom_eV": {"300 K": [-0.07, -0.01, 0.09, 0.31], "600 K": [-0.13, -0.08, 0.05, 0.3], "900 K": [-0.15, -0.13, 0.0, 0.28]}, "conductivity_mass_in_electron_masses": {"300 K": [0.46, 0.47, 0.51, 0.66], "600 K": [0.52, 0.52, 0.55, 0.68], "900 K": [0.58, 0.58, 0.6, 0.72]}, "seebeck_mass_in_electron_masses": {"300 K": [0.77, 0.79, 0.93, 1.4], "600 K": [0.96, 0.97, 1.1, 1.3], "900 K": [1.1, 1.1, 1.1, 1.3]}, "highest_power_factor_over_relaxation_time_1e10_W_per_m_K2_s": {"300 K": 8.1, "600 K": 26, "900 K": 46}, "doping_at_that_power_factor_per_cm3": {"300 K": 2e+20, "600 K": 5e+20, "900 K": 6e+20}, "seebeck_coefficient_at_that_power_factor_microvolt_per_K": {"300 K": -83, "600 K": -109, "900 K": -133}, "with_a_coefficient_of_at_least_100_microvolt_per_K": {"highest_power_factor_over_relaxation_time_1e10_W_per_m_K2_s": {"300 K": 7.9}, "doping_at_that_power_factor_per_cm3": {"300 K": 1e+20}, "seebeck_coefficient_at_that_power_factor_microvolt_per_K": {"300 K": -101}}, "gap_of_these_bands_eV": 0.19}, "ground_state": {"method": "r²SCAN+rVV10", "program": "dft", "energy_above_hull_meV_per_atom": 19, "magnetic_order": "none"}, "notes_on_the_results": {"notes": ["The undoped crystal's own electrons and holes change the coefficient by 10 μV/K or more up to 10¹⁸ per cm³ at 300 K, up to 10¹⁹ at 600 K and up to 10²⁰ at 900 K, and the second set's often at heavier doping and lower temperature too. Those values hang on the gap, and on giving electrons and holes the same relaxation time. r²SCAN usually makes a gap too narrow. HSE06 gives these bands a gap of 0.54 eV.", "The bands have a gap of 0.19 eV, against a gap of 0.46 eV without spin–orbit coupling.", "Within 0.3 eV of their bottom, the conduction bands have minima at Γ (one valley), at the zone-boundary point k = (0.5, 0.5, −0.5) (one valley, 0.10 eV higher) and at the zone-boundary point k = (0.5, 0.5, −0.5) (one valley, 0.22 eV higher). Here k is in the reciprocal axes of the conventional cell. Valleys with a barrier of under 15 meV between them count as one.", "The highest power factor is sought among the dopings of 10¹⁷ to 10²¹ per cm³ that give the coefficient the carriers' own sign, and leave the Fermi level within 0.5 eV of the gap. At 300 K its coefficient is under 100 μV/K in size, so the carriers' own conduction of heat would leave a poor thermoelectric.", "The remaining notes are on the crystal's structure and ground state.", "In r²SCAN+rVV10, a gap as narrow as this crystal's is often half the real one, or less."]}, "run_times": {"this_property": ["r²SCAN single point, 2 runs (7 atoms): 7 s (48 k-points) and 15 s (180 k-points) on 4 vCPUs (AMD EPYC).", "r²SCAN single point with band energies (7 atoms, 96 k-points, bands at 180 k-points): 13 s on 16 vCPUs (AMD EPYC).", "r²SCAN single point with band energies (7 atoms, 96 k-points, bands at 5 k-points): 11 s on 4 vCPUs (AMD EPYC).", "r²SCAN+SOC single point with band energies, 4 runs (7 atoms, 96 k-points): from 11 s (bands at 5 k-points) to 40 s (bands at 146 k-points) on 16 vCPUs (AMD EPYC), summing to 1.7 min.", "BoltzTraP2, band interpolation and Boltzmann transport (7 atoms, 7 bands, 301 irreducible k-points): 20 s on 4 vCPUs (AMD EPYC).", "BoltzTraP2, band interpolation and search for valleys (7 atoms, 7 bands, 301 irreducible k-points): 17 s on 4 vCPUs (AMD EPYC).", "Together these used 36 vCPU-minutes."]}}